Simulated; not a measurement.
{"material": "bilayer InBr₃", "family": "bilayers of layered halides, oxides and other crystals", "design": {"layer": "InBr3"}, "joint": "bilayer InBr₃", "method": "Two layers in vacuum, at 0 K, with their atoms and lattice relaxed in r²SCAN+rVV10 (PAW, 500 eV, and 700 eV for the lattice). They are also pressed up to 1.2 Å closer and relaxed again, and the lower minimum is kept. Stiffnesses are those between the layers' centres of mass, with each plane of atoms free to move as a whole, and that for shear is the mean of two directions. The parted layers keep the joint's lattice. Where a crystal has two unlike gaps that alternate, only one is calculated. Band gaps are found on a k-mesh, where any spin–orbit shift is r²SCAN's, and any shift to HSE06 is interpolated from a mesh that may be coarser. Energies and forces have no spin–orbit coupling or dipole correction. No other stacking, magnetic order or charge-density wave is sought.", "check_against_measurements": {"summary": "The gap was compared with those of 43 bulk crystals (Crystallography Open Database), 36 of them with halogens outermost. On the 40 that gave a value it was 0.02 Å too wide on average, and 0.11 Å off in a change between two of them, against 1.0 Å for predicting none. Only three had gaps under 2 Å, which came out about 0.16 Å too narrow, and without them the error is 0.09 Å against 0.46. All but one had at most 8 atoms in a layer's cell, as only half of the list does. The comparison leaves out hydroxides, which are unchecked, and five layers with pnictogens outermost that had been compared earlier, one of which was 1.1 Å wider than its bulk crystal. The stiffnesses were compared with 13 crystals' each, nearly all from a bulk crystal's elastic constants or vibrations, which needn't be a bilayer's. A change in the shear stiffness was off by a factor of 2.3, against 2.7 for predicting none, and one in the normal stiffness by a factor of 2.6, which is no better than predicting none. Without that same pnictogen the factors are 1.5 and 1.9. The work of separation is unchecked.", "properties": {"gap between the layers": {"bar": "met", "least_change_taken_as_resolved": "0.35 Å"}}, "failed": {"normal stiffness": "an error in a change of 0.96 in the logarithm, against a bar of 0.25 and 0.88 for predicting no change"}}, "start": "The layers began as they lie in a measured crystal, of space group 12 (the Crystallography Open Database's entry 1539511; Staffel and Meyer, Zeitschrift für anorganische und allgemeine Chemie 563, 27, 1988). Their gap began at 3.18 Å. Once relaxed, they were pressed 1.2 Å closer and relaxed again, which led to the same energy, within 0.002 J/m².", "spins": "The calculation has no spin polarisation.", "k_mesh": [9, 9], "values": {"normal_stiffness_GPa_per_nm": 37.9, "breathing_mode_per_cm": 26.7, "breathing_mode_share_of_rigid_motion": 1.0, "shear_stiffness_GPa_per_nm": 8.9, "shear_modes_per_cm": [12.9, 13.0], "gap_between_outermost_nuclei_angstrom": 3.206, "nearest_atoms": "Br–Br", "nearest_distance_angstrom": 3.88, "work_of_separation_J_per_m2": 0.177, "rigid_pull_angstrom_and_J_per_m2": [[-0.361, 0.0382], [-0.181, 0.0079], [-0.001, 0.0], [0.179, 0.0052], [0.359, 0.0175], [0.539, 0.0327], [0.719, 0.0488], [0.899, 0.0641], [1.079, 0.0782]], "one_layer_as_it_lies_in_the_joint": {"method": "HSE06 plus r²SCAN's spin–orbit shift", "band_gap_eV": 4.13}, "bilayer": {"method": "HSE06 plus r²SCAN's spin–orbit shift", "band_gap_eV": 3.93}}, "structure_before_relaxing": {"lattice_angstrom": [[6.646, 0.0, 0.0], [-3.323, 5.8205, 0.0], [0.0, 0.0, 25.92]], "symbols": ["In", "Br", "Br", "Br", "Br", "Br", "Br", "In", "In", "Br", "Br", "Br", "Br", "Br", "Br", "In"], "positions_angstrom": [[3.323, 3.881, 9.824], [5.643, 0.0, 11.368], [1.162, 3.788, 8.306], [-1.162, 3.788, 11.342], [4.485, 2.033, 8.306], [1.003, 0.0, 8.28], [2.161, 2.033, 11.342], [0.0, 1.939, 9.824], [-1.165, 3.881, 16.096], [1.155, 0.0, 17.64], [3.32, 3.788, 14.578], [0.997, 3.788, 17.614], [-0.003, 2.033, 14.578], [3.162, 0.0, 14.552], [4.32, 2.033, 17.614], [2.158, 1.939, 16.096]], "layer": [0, 0, 0, 0, 0, 0, 0, 0, 1, 1, 1, 1, 1, 1, 1, 1]}, "structure": {"lattice_angstrom": [[6.7315, 0.0, 0.0], [-3.3657, 5.8297, 0.0], [0.0, 0.0, 25.92]], "symbols": ["In", "Br", "Br", "Br", "Br", "Br", "Br", "In", "In", "Br", "Br", "Br", "Br", "Br", "Br", "In"], "positions_angstrom": [[3.365, 3.888, 9.795], [5.711, 0.0, 11.358], [1.173, 3.802, 8.243], [-1.167, 3.808, 11.339], [4.538, 2.028, 8.243], [1.019, 0.0, 8.24], [2.199, 2.021, 11.339], [-0.001, 1.942, 9.795], [-1.179, 3.888, 16.126], [1.167, 0.0, 17.681], [3.353, 3.808, 14.582], [1.013, 3.802, 17.678], [-0.013, 2.021, 14.582], [3.206, 0.0, 14.563], [4.379, 2.028, 17.678], [2.187, 1.942, 16.126]], "layer": [0, 0, 0, 0, 0, 0, 0, 0, 1, 1, 1, 1, 1, 1, 1, 1]}, "run_times": ["r²SCAN+rVV10 relaxation of the lattice in the DFT code, 2 runs (16 atoms): 126 to 336 s each on 16 vCPUs (AMD EPYC).", "r²SCAN+rVV10 relaxation, 3 runs (8 to 16 atoms): 20 to 29 s each on 16 vCPUs (AMD EPYC, Intel Xeon).", "r²SCAN+rVV10 single points, 7 runs (16 atoms): 18 to 319 s each on 16 vCPUs (AMD EPYC, Intel Xeon).", "r²SCAN+rVV10 band edges, 4 runs (8 to 16 atoms): 6 to 34 s each on 16 vCPUs (AMD EPYC, Intel Xeon).", "r²SCAN spin–orbit band edges (8 atoms): 36 s on 16 vCPUs (AMD EPYC).", "HSE06 band edges, 2 runs (8 to 16 atoms): 15 to 379 s each on 16 vCPUs (AMD EPYC, Intel Xeon).", "r²SCAN spin–orbit band edges (16 atoms): 134 s on 60 vCPUs (AMD EPYC)."]}